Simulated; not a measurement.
{"formula": "LiPt2CdH", "space_group": "P4/mmm", "property": "Bader charges", "method": {"name": "r²SCAN, with Bader's analysis of the density", "program": "our DFT code", "known_error": "In our tests on over 100 crystals, our DFT code's and VASP's mean charges of an element differed by 0.01 e in the median, and by about 0.3 e at most, in perchlorates, where our DFT code's match a calculation with all the electrons."}, "notes": ["A Bader charge is not an oxidation state: in a salt it's usually smaller, and in an alloy it also counts how the atoms share the space.", "Our own script averages the atoms' charges, and gives any maximum of the density on a bond between two like atoms of a non-metal or metalloid to those atoms.", "Electrons between the atoms, as in an electride, count as an atom's unless the density has a maximum there.", "The values leave out spin–orbit coupling."], "structure": {"cell": {"a": 3.977, "c": 4.048}, "sites": [["Li", "1a", 0, 0, 0], ["Pt", "2e", 0, 0.5, 0.5], ["Cd", "1c", 0.5, 0.5, 0], ["H", "1b", 0, 0, 0.5]], "relaxed_in": "r²SCAN", "starting_structure": "a calculated one from the Open Quantum Materials Database"}, "values": {"mean_charges_e": {"Li": 0.87, "Pt": -0.62, "Cd": 0.46, "H": -0.09}, "mean_basin_volumes_Å3": {"Li": 3.2, "Pt": 20.5, "Cd": 16.5, "H": 3.3}}, "ground_state": {"method": "r²SCAN", "program": "our DFT code", "energy_above_hull_meV_per_atom": 21, "magnetic_order": "none"}, "run_times": {"this_property": ["Our DFT code, r²SCAN single point with Bader charges (5 atoms, 1,296 k-points): 13 s on 4 vCPUs (Intel Xeon)."]}}